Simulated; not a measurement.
{"formula": "SrCeAgSe3", "space_group": "Cmcm", "property": "magnetic ground state among collinear orders", "method": {"name": "r²SCAN+rVV10", "program": "dft", "known_error": "On compounds of Ce, Yb and the actinides in our tests, it told rightly whether a magnet has a net moment or is an antiferromagnet in 29 of 41, and gave moments to 30 of 43 that have no magnetic order. Its competing phases and elements may have used any of our builds. Put on one zero, their energies agreed within 0.13 meV per atom in nine of ten, but about one magnetic run in fifty ended in another state."}, "notes": ["The moments are spins alone, and a site's is that within a sphere whose radius is about 0.4 of its atom's shortest bond.", "r²SCAN leaves the 4f electron of trivalent Ce at the Fermi level, which can make an insulator a metal. A partly filled 4f shell has several states in r²SCAN, and a calculation can end in one that is up to 0.1 eV per atom above the lowest.", "The moment on Ce is the spin alone, without the orbital moment, which opposes the spin and is usually larger."], "caution": "Some of these results are doubtful; see the notes after them.", "structure": {"cell": {"a": 4.258, "b": 13.767, "c": 10.965}, "sites": [["Ag", "4c", 0, 0.4752, 0.25], ["Sr", "4c", 0, 0.7541, 0.25], ["Ce", "4a", 0, 0, 0], ["Se", "4c", 0, 0.0906, 0.25], ["Se", "8f", 0, 0.3558, 0.0643]], "relaxed_in": "r²SCAN+rVV10", "starting_structure": "a calculated one from the Open Quantum Materials Database"}, "values": {"magnetic_order": "antiferromagnetic", "kind_of_order_is_decided_in_this_method": false, "net_moment_μB_per_formula_unit": 0.0, "site_moments_μB": {"Ce": [1.02, -1.02]}, "list_of_orders": [{"order": "the ground state's order (spins opposed in all of the Ce–Ce pairs at 4.23 Å, all at 5.48 Å and half at 7.24 Å)", "energy_meV_per_magnetic_atom": -177}, {"order": "spins opposed in all of the Ce–Ce pairs at 4.23 Å, half at 5.48 Å and half at 7.24 Å", "energy_meV_per_magnetic_atom": -177}, {"order": "spins opposed in all of the Ce–Ce pairs at 4.23 Å, none at 5.48 Å and half at 7.24 Å", "energy_meV_per_magnetic_atom": -177}, {"order": "parallel spins", "energy_meV_per_magnetic_atom": 0}]}, "ground_state": {"method": "r²SCAN+rVV10", "program": "dft", "energy_above_hull_meV_per_atom": 5}, "notes_on_the_results": {"notes": ["By their coarse meshes of k-points, the list's energies can be several meV off.", "The magnetic order is undecided, since the states that were compared may fill their orbitals differently. The values are for the one that ends lowest. Spins are opposed in all of the Ce–Ce pairs at 4.26 Å and in all at 5.48 Å. The spins form alternating (112) layers, 3.3 Å apart.", "This is the lowest state found from ten collinear starts. The list's distances and energies, per Ce, are from rougher runs with fewer k-points, on the structure relaxed from parallel spins. With the two compared states relaxed and with the full k-points, this state lies 179 meV per Ce below parallel spins. The list leaves out further states, from +0.1 up.", "In our runs on such 4f spins, the parallel order and the best opposed one mostly lie within a few meV, so a difference this large probably comes from another filling of the 4f orbitals. So the order is in doubt.", "Beside the open 4f shell of trivalent Ce, the gap in r²SCAN+rVV10 usually opens at the 4f levels, and one of this size was typically a third of HSE06's in our tests."]}}